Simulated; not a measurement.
{"formula": "CdP2", "space_group": "P4_32_12", "property": "relaxed structure and ground state", "method": {"name": "HSEsol", "program": "dft", "in_general": "The crystal is relaxed with density functional theory in a plane-wave PAW code, using HSEsol, a hybrid of PBEsol with a quarter of exact exchange at short range, with spin. DFT starts from a learned potential's guess (PET-MAD or PET-OMat) where that lies near the starting structure, and from the starting structure too where the guess goes far. A few collinear magnetic orders are tried wherever a moment survives, and the relaxation keeps the starting symmetry unless such an order lowers it. All this is at 0 K, for perfectly ordered crystals, without zero-point energy, spin–orbit coupling, a Hubbard U or long-range dispersion forces. Here r²SCAN relaxes each crystal first and searches its magnetic orders. HSEsol then relaxes it again on a coarser k-mesh, and its energy is corrected to the usual mesh by the change that r²SCAN shows between the two. In HSE06, where we tested it, that leaves an error of about 2 meV per atom in an insulator, and up to 20 in a metal. Where both functionals give a crystal no moments and a gap of over 0.15 eV, and r²SCAN shows that the coarser mesh displaces its structure, that is corrected in the same way.", "caveats": ["HSEsol keeps HSE06's screening length, which HSE06's authors chose partly by its agreement with 13 solids' measured band gaps, and this crystal may have been among them."]}, "structure": {"cell": {"a": 5.266, "c": 19.669}, "sites": [["Cd", "8b", 0.1286, 0.3467, 0.2015], ["P", "8b", 0.019, 0.0222, 0.6258], ["P", "8b", 0.1912, 0.7121, 0.435]], "relaxed_in": "HSEsol", "starting_structure": "a calculated one from the Materials Project", "before_relaxation": {"space_group": "P4_32_12", "cell": {"a": 5.316, "c": 19.846}, "sites": [["Cd", "8b", 0.127, 0.3465, 0.2016], ["P", "8b", 0.0197, 0.0243, 0.626], ["P", "8b", 0.1925, 0.7142, 0.4345]]}}, "values": {"volume_Å3_per_atom": 22.73, "density_g_per_cm3": 4.25, "formation_energy_eV_per_atom": -0.176, "band_gap_eV": 2.08, "least_direct_gap_eV": 2.24, "magnetic_order": "none"}, "notes_on_the_results": {"notes": ["Relaxed CdP₂: space group P4_32_12, 24 atoms in the primitive cell, 22.73 Å³ per atom, 4.25 g/cm³", "Neighbours: Cd has 4 P (1 at 2.53 and 3 at 2.57 Å) [CdP₄ tetrahedron, angles 98 to 125°]. P1 has 2 P at 2.16 and 2.20 Å (111° apart) and 2 Cd at 2.57 Å. P2 has 2 P at 2.16 and 2.20 Å (110° apart) and 2 Cd at 2.53 and 2.57 Å.", "Formation energy: −0.176 eV per atom, from hcp Cd (space group P6_3/mmc) and black P (space group Cmce; measured enthalpies usually start from red P or else from white P, which lies higher).", "Magnetism: no moments.", "r²SCAN had relaxed the crystal to 23.38 Å³ per atom.", "Band gap (HSEsol): 2.08 eV, indirect, from a point near k = (0.27, 0.27, 0) to a point near k = (0.07, 0.07, 0). The least direct gap is 2.24 eV, at a point near k = (0.04, 0.04, 0). On this structure r²SCAN's gap is 1.66 eV, and its least direct gap is 1.81 eV. Here k is in the reciprocal axes of the conventional cell."]}, "run_times": {"this_calculation": ["r²SCAN single point, 4 runs (24 atoms): from 8 s (16 k-points) to 59 s (18 k-points, spin-polarised) on 4 vCPUs (AMD EPYC), summing to 1.9 min.", "r²SCAN relaxation (24 atoms, 18 k-points, 5 steps): 62 s on 4 vCPUs (AMD EPYC).", "HSEsol relaxation (24 atoms, 16 k-points, 4 steps): 7.9 min on 16 vCPUs (AMD EPYC).", "r²SCAN single point with band energies, 2 runs (24 atoms, 18 k-points): 13 s (bands at 16 k-points) and 16 s (bands at 25 k-points) on 16 vCPUs (AMD EPYC).", "r²SCAN single point with band energies, 2 runs (24 atoms, 18 k-points, bands at 10 k-points): 32 to 34 s each on 4 vCPUs (AMD EPYC).", "HSEsol single point with band energies (24 atoms, 18 k-points, bands at 4 k-points): 3.3 min on 16 vCPUs (Intel Xeon).", "Together these used 3.4 vCPU-hours."]}}